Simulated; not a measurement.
{"material": "In₀.₁₂₅Al₀.₈₁₂₅Ga₀.₀₆₂₅N/In₀.₃₁₂₅Al₀.₆₈₇₅N on GaN(0001)", "family": "junctions of wurtzite nitrides and oxides", "design": {"substrate": "GaN", "face": "0001", "first": "In0.125Al0.8125Ga0.0625N", "second": "In0.3125Al0.6875N"}, "junction": "In₀.₁₂₅Al₀.₈₁₂₅Ga₀.₀₆₂₅N/In₀.₃₁₂₅Al₀.₆₈₇₅N on GaN(0001)", "substrate": "GaN", "face": "0001", "method": "VASP 6.6.1, with our DFT code for larger cells. Each layer is strained to the substrate's lattice and relaxed in r²SCAN+rVV10. Its band edges are HSE06's, plus the shift that spin–orbit coupling gives the valence edge in r²SCAN. A superlattice of the two, relaxed in r²SCAN, lines them up. An alloy's conduction edge is the centre of its lowest unfolded valley. For the second layer, our DFT code then relaxed the small cell and several random ones of 256 atoms in r²SCAN+rVV10, under the same strain, and calculated their levels in HSE06. The random cells' mean edges take the place of the small cell's. They are lined up with that cell by the mean potential at their atoms. The two programs' energies are matched at the small cell's highest filled and lowest empty levels, and our DFT code's unfolded weights are scaled to match VASP's in the small cell. The superlattice, the spin–orbit shift and the structures that are shown are the small cell's.", "check_against_measurements": {"summary": "Against ten measured wurtzite junctions, all with GaN or ZnO as one side, changes in the barrier for holes were worse than predicting none. That comes from ScAlN on GaN, which missed a second-hand value (Jin et al., 2020, as quoted by Lonergan et al., 2026) by 0.79 eV. Our DFT code gives the same barrier within 0.01, and the cause is unchecked. Scandium was left out of these rules after that was seen. The other nine missed by 0.07 on average, where their measured barriers average only 0.11 and none is over 0.25, so they miss the bar too. Of four barriers for electrons, two came out at about half the measured value, and one at over twice it. Larger barriers are unchecked, and the gaps weren't scored.", "properties": {"barrier for electrons": {"bar": "missed, with only four measured junctions against the six needed, which were 0.18 eV off on barriers that average 0.33", "least_change_taken_as_resolved": "0.35 eV"}, "barrier for holes": {"bar": "missed, with an error in a change of 0.25 eV, or 0.09 without one junction with scandium, where predicting no change has 0.17 and the bar is half of that", "least_change_taken_as_resolved": "0.35 eV"}}, "failed": {"barrier for holes, counting one junction with scandium, which was then left out of the family": "an error in a change of 0.25 eV, against a bar of 0.09 and 0.17 for predicting no change"}}, "limits": "The atoms are at rest and the interfaces abrupt. Each layer is taken as coherent and uniform, whether or not it could be grown so. This method's gaps are mostly too small, by up to about 0.3 eV in cubic III–V compounds, 0.5 in cubic II–VI ones and 0.9 in ZnO, so it can close a narrow gap that is really open. On this polar face the layers' polarisation gives them fields. The barriers are the steps at the interfaces, without those. In the second layer, the small cell lines indium up in a chain, which tends to lift and split its top valence levels. That is why the edges are from larger cells. The splitting and the structures that are shown, the superlattice's too, have the chain, and aren't the random alloy's. The random cells' standard errors are only from the scatter between them, and their edges aren't known to have converged with their size. In the second layer, the highest level of some random cells is a tail state with little of Γ's weight, and their band itself lies lower. The alloy of the first layer has only its small cell. An alloy's small cell can split its top valence bands without any strain, which lifts its valence edge. The small cell also mixes the valleys, so the conduction edge can lie 0.3 eV or more above the cell's lowest level, and is then uncertain by about 0.1. The line-up is the mean over two cuts of the alloy's cell, of which the first is shown. The check against measurements was made without the larger cells, so it doesn't test that step.", "definition": "A barrier is the step in energy that a carrier meets in passing from the first layer into the second, as the mean of the superlattice's two interfaces. For electrons it is the second layer's conduction edge less the first's, and for holes the first layer's valence edge less the second's.", "barriers_eV": {"HSE06": {"electrons": -0.783, "holes": -0.232}, "HSE06 with spin–orbit coupling": {"electrons": -0.783, "holes": -0.23}}, "alignment_as_calculated": "of type I, with both carriers in the second layer, though its smaller barrier is near enough to zero for the method's error to change the type", "fields_along_0001_in_the_superlattices_layers_MV_per_cm": [5.0, -3.0], "first_layer": {"material": "In0.125Al0.8125Ga0.0625N", "cell": "one special quasirandom structure of 32 atoms", "unstrained_a_by_Vegards_law_A": 3.162, "mean_strain_in_plane_percent": 0.63, "strain_along_growth_axis_percent": -0.24, "mean_tensile_stress_in_plane_GPa": 2.8, "mean_bond_lengths_A": {"Al–N": 1.908, "Ga–N": 1.962, "In–N": 2.099}, "band_gap_eV": {"HSE06": 4.216, "HSE06 with spin–orbit coupling": 4.217}, "HSE06_valleys_above_conduction_edge_eV": {"Γ": [0.0], "U": [1.54, 1.54, 1.55], "K": [1.93], "M": [2.3, 2.27, 2.32]}, "r2SCAN_splitting_of_top_two_valence_bands_by_strain_and_the_cells_low_symmetry_eV": 0.149, "structure_before_relaxing": {"cell_A": [[6.364, 0.0, 0.0], [-3.182, 5.511, 0.0], [0.0, 0.0, 10.114]], "symbols": ["Al", "N", "In", "N", "Al", "N", "Al", "N", "In", "N", "Al", "N", "Al", "N", "Al", "N", "Al", "N", "Al", "N", "Ga", "N", "Al", "N", "Al", "N", "Al", "N", "Al", "N", "Al", "N"], "positions_A": [[0.0, 1.837, 1.264], [0.0, 1.837, 3.161], [1.591, 0.919, 3.793], [1.591, 0.919, 0.632], [0.0, 1.837, 6.321], [0.0, 1.837, 8.217], [1.591, 0.919, 8.849], [1.591, 0.919, 5.689], [-1.591, 4.593, 1.264], [-1.591, 4.593, 3.161], [0.0, 3.674, 3.793], [0.0, 3.674, 0.632], [-1.591, 4.593, 6.321], [-1.591, 4.593, 8.217], [0.0, 3.674, 8.849], [0.0, 3.674, 5.689], [3.182, 1.837, 1.264], [3.182, 1.837, 3.161], [4.773, 0.919, 3.793], [4.773, 0.919, 0.632], [3.182, 1.837, 6.321], [3.182, 1.837, 8.217], [4.773, 0.919, 8.849], [4.773, 0.919, 5.689], [1.591, 4.593, 1.264], [1.591, 4.593, 3.161], [3.182, 3.674, 3.793], [3.182, 3.674, 0.632], [1.591, 4.593, 6.321], [1.591, 4.593, 8.217], [3.182, 3.674, 8.849], [3.182, 3.674, 5.689]]}, "structure_after_relaxing": {"cell_A": [[6.364, 0.0, 0.0], [-3.182, 5.511, 0.0], [0.0, 0.0, 10.128]], "symbols": ["Al", "N", "In", "N", "Al", "N", "Al", "N", "In", "N", "Al", "N", "Al", "N", "Al", "N", "Al", "N", "Al", "N", "Ga", "N", "Al", "N", "Al", "N", "Al", "N", "Al", "N", "Al", "N"], "positions_A": [[-0.007, 1.858, 1.191], [-0.124, 1.927, 3.091], [1.59, 0.963, 3.824], [1.588, 1.065, 0.584], [-0.024, 1.835, 6.369], [-0.029, 1.834, 8.257], [1.582, 0.934, 8.806], [1.556, 0.895, 5.946], [-1.587, 4.577, 1.22], [-1.587, 4.454, 3.335], [0.008, 3.66, 3.824], [0.14, 3.612, 0.552], [-1.592, 4.562, 6.361], [-1.594, 4.574, 8.282], [0.024, 3.667, 8.806], [0.01, 3.655, 5.749], [3.188, 1.857, 1.19], [3.308, 1.923, 3.096], [4.778, 0.936, 3.74], [4.775, 0.905, 0.637], [3.213, 1.834, 6.368], [3.202, 1.833, 8.311], [4.775, 0.904, 8.856], [4.814, 0.898, 5.669], [1.589, 4.58, 1.236], [1.589, 4.589, 3.182], [3.176, 3.664, 3.813], [3.043, 3.616, 0.564], [1.592, 4.596, 6.306], [1.59, 4.606, 8.206], [3.154, 3.672, 8.818], [3.173, 3.697, 5.727]]}}, "second_layer": {"material": "In0.3125Al0.6875N", "cell": "one special quasirandom structure of 32 atoms, and 12 random cells of 256 for its edges", "unstrained_a_by_Vegards_law_A": 3.24, "mean_strain_in_plane_percent": -1.79, "strain_along_growth_axis_percent": 1.56, "mean_tensile_stress_in_plane_GPa": -6.6, "mean_bond_lengths_A": {"Al–N": 1.904, "In–N": 2.098}, "band_gap_eV": {"HSE06": 3.202, "HSE06 with spin–orbit coupling": 3.204}, "standard_errors_of_the_random_cells_mean_eV": {"valence_edge": 0.03, "conduction_edge": 0.014, "gap": 0.041}, "small_cells_HSE06_valleys_above_its_own_conduction_edge_eV": {"Γ": [0.0], "U": [1.99, 1.97, 1.98], "K": [2.48], "M": [2.93, 2.83, 2.87]}, "small_cells_r2SCAN_splitting_of_top_two_valence_bands_by_strain_and_its_low_symmetry_eV": 0.048, "small_cells_own_highest_level_above_the_valence_edge_eV": 0.285, "structure_before_relaxing": {"cell_A": [[6.364, 0.0, 0.0], [-3.182, 5.511, 0.0], [0.0, 0.0, 10.517]], "symbols": ["In", "N", "Al", "N", "In", "N", "Al", "N", "In", "N", "Al", "N", "Al", "N", "Al", "N", "Al", "N", "In", "N", "Al", "N", "Al", "N", "In", "N", "Al", "N", "Al", "N", "Al", "N"], "positions_A": [[0.0, 1.837, 1.315], [0.0, 1.837, 3.287], [1.591, 0.919, 3.944], [1.591, 0.919, 0.657], [0.0, 1.837, 6.573], [0.0, 1.837, 8.545], [1.591, 0.919, 9.203], [1.591, 0.919, 5.916], [-1.591, 4.593, 1.315], [-1.591, 4.593, 3.287], [0.0, 3.674, 3.944], [0.0, 3.674, 0.657], [-1.591, 4.593, 6.573], [-1.591, 4.593, 8.545], [0.0, 3.674, 9.203], [0.0, 3.674, 5.916], [3.182, 1.837, 1.315], [3.182, 1.837, 3.287], [4.773, 0.919, 3.944], [4.773, 0.919, 0.657], [3.182, 1.837, 6.573], [3.182, 1.837, 8.545], [4.773, 0.919, 9.203], [4.773, 0.919, 5.916], [1.591, 4.593, 1.315], [1.591, 4.593, 3.287], [3.182, 3.674, 3.944], [3.182, 3.674, 0.657], [1.591, 4.593, 6.573], [1.591, 4.593, 8.545], [3.182, 3.674, 9.203], [3.182, 3.674, 5.916]]}, "structure_after_relaxing": {"cell_A": [[6.364, 0.0, 0.0], [-3.182, 5.511, 0.0], [0.0, 0.0, 10.566]], "symbols": ["In", "N", "Al", "N", "In", "N", "Al", "N", "In", "N", "Al", "N", "Al", "N", "Al", "N", "Al", "N", "In", "N", "Al", "N", "Al", "N", "In", "N", "Al", "N", "Al", "N", "Al", "N"], "positions_A": [[0.009, 1.85, 1.301], [0.125, 1.922, 3.47], [1.629, 0.939, 4.003], [1.72, 0.966, 0.509], [0.05, 1.833, 6.659], [-0.001, 1.821, 8.774], [1.614, 0.907, 9.206], [1.754, 0.856, 5.891], [-1.614, 4.586, 1.371], [-1.599, 4.587, 3.526], [0.012, 3.693, 4.078], [-0.025, 3.708, 0.419], [-1.575, 4.604, 6.581], [-1.602, 4.602, 8.51], [-0.013, 3.692, 9.158], [0.016, 3.816, 5.956], [3.161, 1.853, 1.224], [3.048, 1.931, 3.179], [4.719, 0.939, 4.03], [4.633, 0.986, 0.528], [3.177, 1.831, 6.654], [3.162, 1.834, 8.541], [4.733, 0.914, 9.197], [4.655, 0.846, 6.135], [1.605, 4.571, 1.31], [1.595, 4.445, 3.44], [3.168, 3.646, 4.045], [3.195, 3.531, 0.451], [1.594, 4.579, 6.652], [1.594, 4.582, 8.562], [3.185, 3.658, 9.139], [3.186, 3.655, 5.988]]}}, "superlattice_before_relaxing": {"cell_A": [[6.364, 0.0, 0.0], [-3.182, 5.511, 0.0], [0.0, 0.0, 31.04]], "symbols": ["Al", "N", "In", "N", "Al", "N", "Al", "N", "In", "N", "Al", "N", "Al", "N", "Al", "N", "Al", "N", "Al", "N", "Ga", "N", "Al", "N", "Al", "N", "Al", "N", "Al", "N", "Al", "N", "Al", "N", "In", "N", "In", "N", "Al", "N", "Al", "N", "Al", "N", "Al", "N", "Al", "N", "In", "N", "Al", "N", "In", "N", "Al", "N", "In", "N", "Al", "N", "Al", "N", "Al", "N", "Al", "N", "In", "N", "Al", "N", "Al", "N", "In", "N", "Al", "N", "Al", "N", "Al", "N", "In", "N", "Al", "N", "In", "N", "Al", "N", "Al", "N", "In", "N", "In", "N", "Al", "N"], "positions_A": [[-0.007, 1.858, 1.191], [-0.124, 1.927, 3.091], [1.59, 0.963, 3.824], [1.588, 1.065, 0.584], [-0.024, 1.835, 6.369], [-0.029, 1.834, 8.257], [1.582, 0.934, 8.806], [1.556, 0.895, 5.946], [-1.587, 4.577, 1.22], [-1.587, 4.454, 3.335], [0.008, 3.66, 3.824], [0.14, 3.612, 0.552], [-1.592, 4.562, 6.361], [-1.594, 4.574, 8.282], [0.024, 3.667, 8.806], [0.01, 3.655, 5.749], [3.188, 1.857, 1.19], [3.308, 1.923, 3.096], [4.778, 0.936, 3.74], [4.775, 0.905, 0.637], [3.213, 1.834, 6.368], [3.202, 1.833, 8.311], [4.775, 0.904, 8.856], [4.814, 0.898, 5.669], [1.589, 4.58, 1.236], [1.589, 4.589, 3.182], [3.176, 3.664, 3.813], [3.043, 3.616, 0.564], [1.592, 4.596, 6.306], [1.59, 4.606, 8.206], [3.154, 3.672, 8.818], [3.173, 3.697, 5.727], [-0.007, 1.858, 11.319], [-0.124, 1.927, 13.218], [1.59, 0.963, 13.952], [1.588, 1.065, 10.712], [-1.587, 4.577, 11.348], [-1.587, 4.454, 13.462], [0.008, 3.66, 13.952], [0.14, 3.612, 10.68], [3.188, 1.857, 11.317], [3.308, 1.923, 13.224], [4.778, 0.936, 13.867], [4.775, 0.905, 10.765], [1.589, 4.58, 11.364], [1.589, 4.589, 13.31], [3.176, 3.664, 13.94], [3.043, 3.616, 10.691], [0.009, 1.85, 16.493], [0.125, 1.922, 18.662], [1.629, 0.939, 19.195], [1.72, 0.966, 15.701], [0.05, 1.833, 21.851], [-0.001, 1.821, 23.965], [1.614, 0.907, 24.398], [1.754, 0.856, 21.083], [-1.614, 4.586, 16.563], [-1.599, 4.587, 18.718], [0.012, 3.693, 19.27], [-0.025, 3.708, 15.61], [-1.575, 4.604, 21.772], [-1.602, 4.602, 23.701], [-0.013, 3.692, 24.35], [0.016, 3.816, 21.147], [3.161, 1.853, 16.416], [3.048, 1.931, 18.371], [4.719, 0.939, 19.222], [4.633, 0.986, 15.719], [3.177, 1.831, 21.846], [3.162, 1.834, 23.732], [4.733, 0.914, 24.388], [4.655, 0.846, 21.327], [1.605, 4.571, 16.502], [1.595, 4.445, 18.632], [3.168, 3.646, 19.237], [3.195, 3.531, 15.643], [1.594, 4.579, 21.843], [1.594, 4.582, 23.754], [3.185, 3.658, 24.331], [3.186, 3.655, 21.179], [0.009, 1.85, 27.059], [0.125, 1.922, 29.227], [1.629, 0.939, 29.76], [1.72, 0.966, 26.267], [-1.614, 4.586, 27.129], [-1.599, 4.587, 29.284], [0.012, 3.693, 29.836], [-0.025, 3.708, 26.176], [3.161, 1.853, 26.982], [3.048, 1.931, 28.937], [4.719, 0.939, 29.787], [4.633, 0.986, 26.285], [1.605, 4.571, 27.068], [1.595, 4.445, 29.198], [3.168, 3.646, 29.803], [3.195, 3.531, 26.209]]}, "superlattice_after_relaxing": {"cell_A": [[6.364, 0.0, 0.0], [-3.182, 5.511, 0.0], [0.0, 0.0, 31.04]], "symbols": ["Al", "N", "In", "N", "Al", "N", "Al", "N", "In", "N", "Al", "N", "Al", "N", "Al", "N", "Al", "N", "Al", "N", "Ga", "N", "Al", "N", "Al", "N", "Al", "N", "Al", "N", "Al", "N", "Al", "N", "In", "N", "In", "N", "Al", "N", "Al", "N", "Al", "N", "Al", "N", "Al", "N", "In", "N", "Al", "N", "In", "N", "Al", "N", "In", "N", "Al", "N", "Al", "N", "Al", "N", "Al", "N", "In", "N", "Al", "N", "Al", "N", "In", "N", "Al", "N", "Al", "N", "Al", "N", "In", "N", "Al", "N", "In", "N", "Al", "N", "Al", "N", "In", "N", "In", "N", "Al", "N"], "positions_A": [[0.019, 1.872, 1.249], [-0.103, 1.931, 3.123], [1.595, 0.949, 3.854], [1.615, 1.091, 0.582], [-0.028, 1.84, 6.358], [-0.04, 1.839, 8.226], [1.571, 0.937, 8.768], [1.555, 0.896, 5.952], [-1.594, 4.591, 1.207], [-1.584, 4.451, 3.317], [0.011, 3.665, 3.836], [0.143, 3.614, 0.581], [-1.591, 4.564, 6.366], [-1.601, 4.574, 8.26], [0.016, 3.666, 8.786], [0.006, 3.663, 5.739], [3.189, 1.869, 1.276], [3.302, 1.932, 3.146], [4.786, 0.937, 3.745], [4.778, 0.913, 0.827], [3.217, 1.838, 6.357], [3.195, 1.835, 8.279], [4.767, 0.905, 8.823], [4.814, 0.9, 5.658], [1.601, 4.561, 1.281], [1.599, 4.58, 3.203], [3.183, 3.672, 3.839], [3.05, 3.589, 0.55], [1.588, 4.601, 6.298], [1.579, 4.607, 8.177], [3.143, 3.673, 8.786], [3.177, 3.707, 5.728], [-0.022, 1.847, 11.269], [-0.14, 1.896, 13.153], [1.583, 0.958, 13.916], [1.57, 1.067, 10.648], [-1.612, 4.585, 11.287], [-1.62, 4.457, 13.382], [-0.013, 3.651, 13.815], [0.124, 3.61, 10.647], [3.17, 1.851, 11.25], [3.282, 1.904, 13.123], [4.739, 0.942, 13.807], [4.761, 0.902, 10.706], [1.579, 4.585, 11.315], [1.581, 4.594, 13.239], [3.159, 3.631, 13.846], [3.024, 3.614, 10.638], [-0.041, 1.832, 16.644], [0.133, 1.917, 18.78], [1.655, 0.927, 19.229], [1.696, 0.946, 16.015], [0.075, 1.838, 21.855], [0.009, 1.83, 23.969], [1.624, 0.913, 24.386], [1.777, 0.855, 21.115], [-1.61, 4.496, 16.604], [-1.58, 4.571, 18.771], [0.026, 3.696, 19.327], [0.002, 3.629, 15.65], [-1.562, 4.61, 21.793], [-1.597, 4.612, 23.708], [-0.011, 3.702, 24.335], [0.035, 3.829, 21.196], [3.175, 1.841, 16.534], [3.089, 1.933, 18.466], [4.733, 0.913, 19.294], [4.625, 0.991, 15.734], [3.19, 1.84, 21.866], [3.165, 1.848, 23.742], [4.738, 0.925, 24.364], [4.672, 0.849, 21.389], [1.587, 4.574, 16.531], [1.609, 4.434, 18.671], [3.187, 3.649, 19.287], [3.154, 3.487, 15.721], [1.612, 4.582, 21.878], [1.605, 4.587, 23.776], [3.198, 3.667, 24.332], [3.198, 3.663, 21.218], [0.008, 1.856, 26.977], [0.114, 1.925, 29.121], [1.607, 0.992, 29.715], [1.731, 0.97, 26.247], [-1.606, 4.605, 27.126], [-1.591, 4.61, 29.296], [0.038, 3.67, 29.756], [-0.036, 3.728, 26.156], [3.164, 1.861, 26.949], [3.05, 1.932, 28.893], [4.732, 0.954, 29.738], [4.626, 1.001, 26.248], [1.604, 4.591, 27.005], [1.587, 4.472, 29.124], [3.141, 3.65, 29.709], [3.21, 3.545, 26.208]]}, "run_times": ["r²SCAN+rVV10 relaxation of the 32-atom cell in our DFT code (32 atoms): 37 s on 16 vCPUs (Intel Xeon).", "HSE06 levels of the 32-atom cell in our DFT code (32 atoms): 17 s on 16 vCPUs (AMD EPYC).", "r²SCAN+rVV10 relaxation of a random cell of 256 atoms in our DFT code, 12 runs (256 atoms): 102 to 631 s each on 32 vCPUs (AMD EPYC, Intel Xeon).", "HSE06 levels of a random cell of 256 atoms in our DFT code, 6 runs (256 atoms): 110 to 306 s each on 32 vCPUs (AMD EPYC, Intel Xeon).", "HSE06 levels of a random cell of 256 atoms in our DFT code, 6 runs (256 atoms): 15 to 17 s each on one H100."]}